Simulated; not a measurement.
{"formula": "GaS", "space_group": "Pnnm", "property": "band gap", "method": {"name": "HSE06, without phonons or spin–orbit coupling, but for the values that name the coupling", "program": "dft", "known_error": "In our tests on 150 semiconductors to which it gave 1 to 4 eV, HSE06 missed the measured gap by 0.3 eV on average, and was up to about 1 eV too narrow in ionic ones."}, "notes": ["HSE06's band edges were sought on its k-mesh, at points where the ground state's bands lie at or near their edges, and where its own levels pointed to a narrower gap. So a place that symmetry doesn't fix is usually taken from those bands, and is only rough.", "Coordinates of k are in the reciprocal axes of the conventional cell."], "structure": {"cell": {"a": 5.473, "b": 9.137, "c": 3.653}, "sites": [["Ga", "4g", 0.079, 0.1258, 0], ["S", "4g", 0.1691, 0.6664, 0]], "relaxed_in": "r²SCAN", "starting_structure": "a calculated one from the Alexandria database"}, "values": {"band_gap_eV": 2.65, "gap_type": "indirect", "valence_top_at": "near k = (0, 0.22, 0)", "conduction_bottom_at": "near k = (0.3, 0.17, 0.5)", "least_direct_gap_eV": 2.92, "least_direct_gap_at": "Γ", "band_gap_with_spin_orbit_eV": 2.64}, "measured": ["Measured on GaS (β): band gap 2.5 eV (indirect).", "Measured on GaS (P63/mmc): band gap 2.4 eV (approximate).", "Measured on GaS (P63/mmc): band gap 2.53 eV.", "Measured on GaS (P63/mmc): smallest direct gap 2.83 eV (single crystal, 298 K, E0 reflection peak at zone centre, possibly excitonic, same for both polarizations).", "Measured on GaS (phase not stated): smallest direct gap 3.05 eV (single crystal, 77 K).", "Measured on GaS (hexagonal layered, P63/mmc): smallest direct gap 3.1 eV."], "ground_state": {"method": "r²SCAN", "program": "dft", "energy_above_hull_meV_per_atom": 66, "band_gap_eV": 2.14, "magnetic_order": "none"}, "notes_on_the_results": {"notes": ["The gap with spin–orbit coupling is HSE06's, less the 0.01 eV that the coupling takes from the gap in r²SCAN on this structure.", "The remaining notes are on the crystal's structure and ground state.", "The crystal lies 66 meV per atom above another structure of this formula, a measured one (COD 9008966) in space group P6_3/mmc."]}, "run_times": {"this_property": ["HSE06 single point with band energies (8 atoms, 64 k-points, bands at 5 k-points): 17 s on 16 vCPUs (AMD EPYC).", "r²SCAN+SOC single point with band energies (8 atoms, 60 k-points, with a search for the band edges over many further k-points): 7 s on 16 vCPUs (AMD EPYC).", "Together these used 6.4 vCPU-minutes.", "Of these, the runs added for a study of the band edges with spin–orbit coupling (methods run: r²SCAN+SOC) used 1.9 vCPU-minutes.", "A calculation may also rest on runs that weren't added for it."]}}